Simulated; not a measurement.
{"formula": "CuPu3S6", "space_group": "Cmc2_1", "property": "band gap", "method": {"name": "HSE06, without phonons or spin–orbit coupling", "program": "dft", "known_error": "We have no test on such magnets, and in our tests on four magnetic dioxides of actinides HSE06 missed the measured gap by 0.3 eV on average."}, "notes": ["The least direct gap is taken within one spin.", "HSE06's band edges were sought on its k-mesh, at points where the ground state's bands lie at or near their edges, and where its own levels pointed to a narrower gap. So a place that symmetry doesn't fix is usually taken from those bands, and is only rough.", "HSE06 with spin–orbit coupling isn't set up here for magnets.", "Spin–orbit coupling, which is left out, splits a partly filled f shell, and may change this gap markedly.", "Coordinates of k are in the reciprocal axes of the conventional cell.", "The remaining notes are on the crystal's structure and ground state.", "A partly filled 5f shell has several states in r²SCAN, and a calculation can end in one that is up to 0.1 eV per atom above the lowest, with another gap and another ranking of the magnetic orders.", "r²SCAN puts the filled 5f levels of plutonium too high and the empty ones too low, which can close a gap, and then makes its magnetic order unreliable.", "r²SCAN can give a metal moments that are too large, or that the real one lacks, and can choose the wrong order."], "caution": "Some of these results are doubtful; see the notes after them.", "values": {"band_gap_eV": 0.58, "gap_type": "indirect", "valence_top_at": "zone-boundary point k = (0, 1, 0)", "conduction_bottom_at": "near k = (0.33, 0.33, 0.33)", "least_direct_gap_eV": 0.63, "least_direct_gap_at": "near k = (0, 0, 0.11)", "band_gap_with_spin_orbit_eV": null}, "structure": {"cell": {"a": 10.667, "b": 13.22, "c": 6.38}, "sites": [["Cu", "4a", 0, 0.1942, 0], ["Pu", "4a", 0, 0.3878, 0.3634], ["Pu", "8b", 0.1776, 0.1051, 0.4371], ["S", "4a", 0, 0.034, 0.1401], ["S", "4a", 0, 0.221, 0.642], ["S", "8b", 0.1615, 0.4762, 0.6513], ["S", "8b", 0.1691, 0.2685, 0.1645]], "relaxed_in": "r²SCAN", "starting_structure": "a calculated one from the Alexandria database"}, "ground_state": {"method": "r²SCAN", "program": "dft", "energy_above_hull_meV_per_atom": 7, "band_gap_eV": 0.0, "band_gap_with_spin_orbit_eV": 0.0, "magnetic_order": "ferromagnetic", "kind_of_order_is_decided_in_this_method": false}, "notes_on_the_results": {"notes": ["Both edges belong to the majority spin.", "HSE06's state is the lower of two that were found with the d or f orbitals filled differently, by 6 meV per atom.", "The structure was relaxed as a metal's, since r²SCAN leaves it no gap.", "The remaining notes are on the crystal's structure and ground state.", "The search of magnetic orders also led to another form, with space group Cmc2_1 and 22.50 Å³ per atom, which is 5 meV per atom lower.", "The ground state's moments on plutonium are the spins alone, without the orbital moments that spin–orbit coupling brings. The real moments on plutonium, and their order, may be quite different, or they may vanish.", "The magnetic order is undecided, since the lowest states are too close to rank with confidence.", "The gap depends on the order: in r²SCAN and on the same k-points, another state, with opposed spins and no net moment, has a gap of 0.22 eV.", "Spin–orbit coupling takes the ground state's density of states at the Fermi level from 0.84 to 1.00 per eV per atom. So large a change may come from a sharp peak, and is then unreliable."]}, "run_times": {"this_property": ["HSE06 single point with band energies, 4 runs (20 atoms, 54 k-points, spin-polarised): from 31 min (bands at 9 k-points) to 5.7 h (bands at 15 k-points) on 32 vCPUs (Intel Xeon), summing to 14 h.", "PBEsol+U single point, with its SCF unconverged (20 atoms, 8 k-points, spin-polarised): 3.3 min on 4 vCPUs (Intel Xeon).", "PBEsol+U single point, 2 runs (20 atoms, 8 k-points, spin-polarised): 98 s to 7.2 min each on 4 vCPUs (Intel Xeon).", "PBEsol+U search for the lowest filling of the orbitals (20 atoms, 8 k-points, spin-polarised, light settings): 16 min on 4 vCPUs (Intel Xeon).", "Together these used 461 vCPU-hours."]}}